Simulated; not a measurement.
{"formula": "CsAuI3", "space_group": "I4/mmm", "property": "relaxed structure and ground state", "method": {"name": "revPBE+D3", "program": "dft", "in_general": "The crystal is relaxed with density functional theory in a plane-wave PAW code, using revPBE+D3, with spin. That is revPBE, a GGA functional, with the D3(BJ) correction for dispersion forces. DFT starts from a learned potential's guess (PET-MAD or PET-OMat) where that lies near the starting structure, and from the starting structure too where the guess goes far. A few collinear magnetic orders are tried wherever a moment survives, and the relaxation keeps the starting symmetry unless such an order lowers it. All this is at 0 K, for perfectly ordered crystals, without zero-point energy, spin–orbit coupling or a Hubbard U.", "caveats": ["Spin–orbit coupling, which is left out, may narrow or close this gap. In our tests on 207 iodides, pooled over methods from PBE and r²SCAN to hybrids and G₀W₀, it took 0.2 eV off the gap in the median, and up to 0.5."]}, "values": {"volume_Å3_per_atom": 41.06, "density_g_per_cm3": 5.75, "formation_energy_eV_per_atom": -0.656, "band_gap_eV": 0.42, "least_direct_gap_eV": 0.45, "magnetic_order": "none"}, "structure": {"cell": {"a": 8.255, "c": 12.051}, "sites": [["Cs", "4d", 0, 0.5, 0.25], ["Au", "2a", 0, 0, 0], ["Au", "2b", 0, 0, 0.5], ["I", "4e", 0, 0, 0.219], ["I", "8h", 0.2681, 0.2681, 0]], "relaxed_in": "revPBE+D3", "starting_structure": "a measured one from the Crystallography Open Database", "before_relaxation": {"space_group": "I4/mmm", "cell": {"a": 8.284, "c": 12.092}, "sites": [["Cs", "4d", 0, 0.5, 0.25], ["Au", "2a", 0, 0, 0], ["Au", "2b", 0, 0, 0.5], ["I", "4e", 0, 0, 0.2139], ["I", "8h", 0.2742, 0.2742, 0]]}}, "measured": ["Measured at 297 K: a = 8.284 Å and c = 12.092 Å (Matsushita et al., Acta Crystallographica C, 1997; COD 2006239). The relaxed volume is 1.0% smaller. In the measured cell, the relaxed fractional coordinates put every atom within 0.08 Å of its measured place."], "notes_on_the_results": {"notes": ["Relaxed CsAuI₃: space group I4/mmm, 10 atoms in the primitive cell, 41.06 Å³ per atom, 5.75 g/cm³", "Neighbours: Cs has 12 I (4 at 4.14 and 8 at 4.20 Å) [CsI₁₂ cuboctahedron]. Au1 has 6 I (2 at 2.64 and 4 at 3.13 Å, the nearest two 180° apart). Au2 has 6 I (4 at 2.71 and 2 at 3.39 Å) [AuI₄ square]. I1 has 2 Au at 2.64 and 3.39 Å (180° apart) and 4 Cs at 4.14 Å. I2 has 2 Au at 2.71 and 3.13 Å (180° apart) and 4 Cs at 4.20 Å.", "Formation energy: −0.656 eV per atom, from bcc Cs (space group Im-3m), fcc Au (space group Fm-3m) and solid I₂ (space group Cmce).", "Magnetism: no moments survive from a start with parallel spins.", "Band gap (revPBE+D3): 0.42 eV, indirect, from a point near k = (0.42, 0, 0.03) to a point near k = (0.49, 0, 0.01). At their nearest, the two edges' k-points lie 0.06 Å⁻¹ apart. The least direct gap is 0.45 eV, at a point near k = (0.45, 0, 0.01). Spin–orbit coupling, which is left out, may narrow or close this gap. In our tests on 207 iodides, pooled over methods from PBE and r²SCAN to hybrids and G₀W₀, it took 0.2 eV off the gap in the median, and up to 0.5. Here k is in the reciprocal axes of the conventional cell."]}, "run_times": {"this_calculation": ["revPBE+D3 single point, 2 runs (10 atoms): 16 s (3×3×3 k-mesh, spin-polarised) and 17 s (128 k-points) on 4 vCPUs (Intel Xeon).", "revPBE+D3 relaxation, 2 runs (10 atoms): 28 s (5×5×5 k-mesh, 2 steps) and 38 s (75 k-points, 6 steps) on 4 vCPUs (Intel Xeon).", "revPBE+D3 single point with band energies, 4 runs (10 atoms, 75 k-points): from 20 s (bands at 33 k-points) to 38 s (bands at 60 k-points) on 4 vCPUs (Intel Xeon), summing to 1.8 min.", "s-dftd3, D3 dispersion energies at several volumes (10 atoms): 1 s on 4 vCPUs (Intel Xeon).", "Together these used 14 vCPU-minutes."]}}